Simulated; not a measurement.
{"formula": "CuZn2Ga6", "space_group": "R3", "property": "orbital make-up of the electronic states", "method": {"name": "r²SCAN, with Löwdin's projections of the states", "program": "our DFT code", "known_error": "In our tests on 61 crystals, our DFT code and VASP agreed within 0.05 eV on a centre and 1 point on a share nine times in ten, but another choice of orbitals often changes a share by 10 to 60% of itself, and typically moves a centre by 0.1 eV, or by 0.3 for an early metal's d and 0.7 for a metal's p."}, "notes": ["Our DFT code projects the states on free atoms' orbitals, made orthogonal by Löwdin's method, and our own script averages over energy, so counts and shares are approximate.", "A shell's centre is the mean energy of the middle 80% of its filled states, over all its element's atoms, and its marks are the means around their 10% and 90% points. Its count includes its share of the bonds, so a formally empty shell has one too.", "In our tests against measurement (in arXiv:1505.05245 and arXiv:2007.11150), r²SCAN put the d states of Zn and Cd 1.6 to 3.2 eV too high.", "Energies are from the Fermi level, and states are counted down to −12 eV, or −17 for Zn 3d, Ga 4s and Ga 4p. A shell may have gaps between its marks, so its centre is a mean and needn't be a level. Weight in a distant band can pull a mark far out, and the centre too.", "Densities of states are of both spins, and are converged to about 5%, except beside narrow peaks and in dips. Those at the Fermi level are averaged over about 0.1 eV, so beside a steep edge they take in its tail.", "The rest of the states lies in shells that aren't named, such as most elements' outer s, or in no orbital, as between the atoms. Most metals' empty p shells aren't projected on, so their neighbours' counts and shares take in part of that weight."], "values": {"filled_shells": {"Cu 3d": {"electrons_per_atom": 9.7, "centre_eV": -3.64, "lower_mark_eV": -4.5, "upper_mark_eV": -2.6}, "Zn 3d": {"electrons_per_atom": 9.9, "centre_eV": -7.69, "lower_mark_eV": -8.1, "upper_mark_eV": -7.2}, "Ga 4s": {"electrons_per_atom": 1.3, "centre_eV": -5.76, "lower_mark_eV": -9.8, "upper_mark_eV": -1.5}, "Ga 4p": {"electrons_per_atom": 2.1, "centre_eV": -3.76, "lower_mark_eV": -8.6, "upper_mark_eV": -0.6}}, "states_at_the_fermi_level_per_eV_per_atom": 0.3, "mean_states_per_eV_per_atom_in_ranges_from_the_fermi_level": {"−1.5 to 0 eV": 0.38, "−0.3 to 0 eV": 0.31, "0 to 0.3 eV": 0.34, "0 to 1.5 eV": 0.32}, "shares_at_the_fermi_level_percent": {"Ga 4p": 70, "Ga 4s": 14, "Cu 3d": 3, "Zn 3d": 1, "the rest": 13}, "states_at_the_fermi_level_per_eV_per_atom_of_its_element": {"Cu 3d": 0.074, "Zn 3d": 0.01, "Ga 4s": 0.064, "Ga 4p": 0.32}}, "structure": {"cell": {"a": 5.988, "c": 14.885}, "sites": [["Cu", "3a", 0, 0, 0], ["Zn", "3a", 0, 0, 0.1674], ["Zn", "3a", 0, 0, 0.3331], ["Ga", "9b", 0.0352, 0.6029, 0.2316], ["Ga", "9b", 0.0699, 0.4204, 0.4094]], "relaxed_in": "r²SCAN", "starting_structure": "a calculated one from the Alexandria database"}, "ground_state": {"method": "r²SCAN", "program": "our DFT code", "energy_above_hull_meV_per_atom": 143, "magnetic_order": "none"}, "notes_on_the_results": {"notes": ["Within 1.5 eV of the Fermi level the density of states, per eV and atom and averaged over about 0.1 eV, is highest (0.46) at −0.75 eV. Within 1.5 eV of the Fermi level it is lowest (0.29) at +1.10 eV."]}, "run_times": {"this_property": ["Our DFT code, r²SCAN single point with density of states (9 atoms, 7×7×7 k-mesh, 14×14×14 k-mesh for the density of states): 2.0 min on 16 vCPUs (Intel Xeon)."]}}